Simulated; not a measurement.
{"formula": "SrIr4Sn6", "space_group": "I-42m", "property": "Mössbauer parameters", "of": {"nucleus": "193Ir"}, "method": {"name": "r²SCAN", "program": "dft", "known_error": "These runs use's own PAW data, which differ from the ground state's."}, "notes": ["Spin–orbit coupling is left out, which can move the gradients at and beside Ir and Sn. In our tests it moved some heavy elements' by next to nothing, and Bi's in Bi₂Se₃ by over half."], "structure": {"cell": {"a": 7.044, "c": 9.684}, "sites": [["Sr", "2a", 0, 0, 0], ["Ir", "8i", 0.1793, 0.1793, 0.419], ["Sn", "4c", 0, 0.5, 0], ["Sn", "8i", 0.1694, 0.1694, 0.7002]], "relaxed_in": "r²SCAN", "starting_structure": "a calculated one, made by putting other elements into a structure from the Materials Project or the Crystallography Open Database and relaxing it with the learned potential PET-OMat"}, "values": {"sites": {"Ir": {"isomer_shift_mm_per_s": -0.77, "quadrupole_splitting_mm_per_s": 1.29, "Vzz_1e21_V_per_m2": 7.82, "asymmetry": 0.66, "Vzz_axis": "at right angles to c"}}}, "ground_state": {"method": "r²SCAN", "program": "dft", "energy_above_hull_meV_per_atom": 0, "magnetic_order": "none"}, "notes_on_the_results": {"notes": ["The parameters are for atoms at rest. Velocities are for the γ ray of 73 keV. The splitting has the sign of eQVzz, for the ground level's tabulated quadrupole moment Q of +751 mb (Stone, IAEA, INDC(NDS)-0833, 2021).", "By Löwdin's projections in the DFT code, Ir's d orbitals hold 8.21 electrons, and dxy + dx²−y² − (dxz + dyz)/2 − dz² is +0.10, with z along the axis of Vzz. These counts move charge from anions to cations, so they compare only between sites with like neighbours, and to about 0.03 electron. A positive imbalance makes Vzz more positive, but uneven p orbitals, which aren't counted, often outweigh it.", "The isomer shift is against Ir metal, from the density at the nucleus by a straight line that is fitted to the measured shifts of 7 sites. So few sites make the known error itself unsure, and five of them are complex ions, which we calculated in salts of our own choice."]}, "run_times": {"this_property": ["r²SCAN single point with electric field gradients (11 atoms, 9×9×9 k-mesh): 78 s on 4 vCPUs (Intel Xeon).", "r²SCAN single point with electric field gradients on a coarser k-mesh as a check (11 atoms, 7×7×7 k-mesh): 47 s on 4 vCPUs (Intel Xeon).", "r²SCAN single point (11 atoms, 7×7×7 k-mesh): 42 s on 4 vCPUs (AMD EPYC).", "Together these used 11 vCPU-minutes."]}}